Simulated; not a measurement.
{"film": "amorphous In–Ga oxide (In:Ga = 1:1)", "defect": "an oxygen vacancy", "method": "Plane-wave PAW DFT in VASP 6.6.1, with the potentials In_d, Ga_d_GW, Zn, O and H, at 450 eV, in a periodic amorphous cell of about 72 metal atoms, made self-consistent at the one k-point (¼, ¼, ¼). Each run begins with a rough one in PBEsol, which in a charged cell gives a BRMIX warning, as it starts from neutral atoms. Every run is a single point at a structure that r²SCAN relaxed in our DFT code, in a cell that a learned potential had quenched. A defect's structure is a minimum from a search about one site. It needn't be the lowest there, nor its charge the stable one. The cell has one defect for about 100 O, and a uniform background cancels any charge. Its O are matched to the perfect film's by the least movement, which also names any vacant site, and a distance from the defect is from the nearest of that site and its H. r²SCAN and LAK are meta-GGAs, and HSE06 is a screened hybrid. A quadrupole coupling, as NMR sees it, is C_Q = eQV_zz/h, where V_zz is the largest principal value in size of the electric field gradient at the nucleus, with the atoms at rest and no spin. η is that tensor's asymmetry, from 0 to 1, and near 1 the sign of C_Q means little. Q is 2.85783 for ²H, −25.58 for ¹⁷O, 772 for ¹¹⁵In, 107 for ⁷¹Ga and 122 for ⁶⁷Zn, in mb (Pyykkö, Mol. Phys. 116, 1328, 2018), the last good to 8%. The cores are frozen, so their polarisation is left out. The atoms described are any H, any hydroxyl's O, the nearest metal to any H on metal and, where electrons are trapped, the nearby metal or pair of metals whose spheres gain most s electrons in r²SCAN. Beside an H, those must also match the metals that hold the electrons in our DFT code. If that leaves no O or no metal, the most changed one is added, which is that within 4 Å whose 1s level the defect moves most, up or down. In, Ga and Zn count as bonded to O within 2.65, 2.35 and 2.5 Å, and to H within 2.45, 2.2 and 2.25, and H to O within 1.3.", "film's_making": "The film is modelled by 8 cubic, periodic and stoichiometric cells of 180 atoms, with no surface and no hydrogen of their own. A learned potential cooled each from a melt, at 10 K/ps from 1,900 to 700 K, at no pressure. r²SCAN relaxed the cells to zero pressure, though a cube keeps a shear stress of about 1 GPa, and aged them: it put a vacancy (neutral, and +2) or a proton at each O, or a hydride beside each metal atom, relaxed, undid that and relaxed again, and kept any form that was over 0.04 eV lower with no O–O or metal–metal bond. A wider search can still find lower ones. A sputtered or ALD film isn't made so, and its structure may differ.", "known_errors": "Against PySCF's r²SCAN with all electrons in 11 small molecules, the gradients at In, Ga and Zn were on average 10 to 12% too small with the usual potentials, and 2 to 4% with semicore ones, which free the next s and p shells. With either they were about 4% too small at O, and 3% too large at H. In four cells of amorphous InGaZnO₄, semicore potentials raised In's by 10%, Ga's by 9% and Zn's by 4%. No value here is corrected for that. In five defects' cells with the usual potentials, a cutoff of 600 eV or four k-points moved an element's in r²SCAN by under 1% on average. No larger cell was tried, and no second code has repeated a film.", "lab_check": "Against seven measured couplings of Zn, Ga and O in crystalline oxides and hydroxides, r²SCAN's median miss was 20%, which misses our bar of 15%, LAK's 20% and HSE06's 18%. r²SCAN's were 20 to 26% too small at three Ga, 43% at the one Zn, and up to 17% too large at three O. With semicore potentials, which we tried afterwards, its median miss was 18%. We found none at In or H, or in a film.", "series": "Quadrupole couplings: oxygen vacancies in amorphous In–Ga oxide (In:Ga = 1:1)", "cell": {"name": "cell 4, site 163", "atoms_with_no_defect": "In36 Ga36 O108", "side_Å": 13.31, "film's_density_g/cm³": 6.02}, "charge": "0", "metals_about_the_vacant_site_in_the_perfect_film": "In3", "atoms_within_4_Å_of_the_defect_or_described_below,_by_their_numbers_in_this_cell,_xyz_in_Å": "the vacant site: 0.00 0.00 0.00; In 4: -0.92 -1.49 0.08; In 2: -0.23 0.97 1.70; In 3: -0.40 1.36 -1.39; O 99: 1.93 0.56 1.53; O 122: -1.49 2.18 0.35; O 123: 0.36 -2.35 -1.37; O 156: 1.26 0.42 -2.48; O 157: -2.88 -0.90 0.65; Ga 58: 1.41 -1.39 -2.53; O 142: -1.33 -0.36 2.94; O 136: -2.40 0.95 -2.02; O 172: -0.48 -2.85 1.57; In 23: 3.13 -1.08 1.34; In 30: -3.50 0.95 -0.02; O 160: 0.76 2.65 2.40; O 72: 2.26 2.92 -0.17; Ga 55: 2.41 2.36 1.55; O 82: 2.42 -2.85 0.73; O 89: -0.20 2.93 -2.70", "nuclei": [{"nucleus": "¹⁷O of atom 99", "is": "the most changed O within 4 Å", "neighbours_(and_how_many_O_each_metal_has)": "Ga at 1.87 Å (4 O), In at 2.04 Å (4 O), In at 2.20 Å (4 O)", "from_the_defect_Å": 2.53, "in_the_perfect_film": "Ga at 1.84 Å (4 O), In at 2.02 Å (4 O), In at 2.25 Å (5 O)", "moved_from_there_Å": 0.36, "in_the_perfect_film_in_r²SCAN": {"C_Q_MHz": 5.62, "η": 0.27}, "C_Q_MHz": {"r²SCAN": 5.87, "LAK": 5.35, "HSE06": 6.12}, "η": {"r²SCAN": 0.1, "LAK": 0.09, "HSE06": 0.14}}, {"nucleus": "¹¹⁵In of atom 4", "is": "a metal with a share of the trapped electrons", "neighbours": "O at 2.06, 2.12, 2.12 and 2.42 Å; nearest metal In at 3.03 Å", "from_the_defect_Å": 1.76, "in_the_perfect_film": "O at 2.05, 2.05, 2.08, 2.10 and 2.22 Å; nearest metal Ga at 3.00 Å", "moved_from_there_Å": 0.31, "s_electrons_gained_in_r²SCAN": 0.09, "in_the_perfect_film_in_r²SCAN": {"C_Q_MHz": 237, "η": 0.24}, "C_Q_MHz": {"r²SCAN": 277, "LAK": 278, "HSE06": 293}, "η": {"r²SCAN": 0.36, "LAK": 0.39, "HSE06": 0.37}}, {"nucleus": "¹¹⁵In of atom 2", "is": "a metal with a share of the trapped electrons", "neighbours": "O at 2.07, 2.13, 2.20 and 2.22 Å; nearest metal Ga at 2.99 Å", "from_the_defect_Å": 1.97, "in_the_perfect_film": "O at 2.06, 2.09, 2.11, 2.25 and 2.29 Å; nearest metal Ga at 2.98 Å", "moved_from_there_Å": 0.13, "s_electrons_gained_in_r²SCAN": 0.05, "in_the_perfect_film_in_r²SCAN": {"C_Q_MHz": -245, "η": 0.55}, "C_Q_MHz": {"r²SCAN": -213, "LAK": -210, "HSE06": -221}, "η": {"r²SCAN": 0.32, "LAK": 0.29, "HSE06": 0.32}}], "other_atoms_within_4_Å": {"columns": "the atom (and its neighbours), its distance from the defect in Å, C_Q in MHz in the perfect film in r²SCAN, the same here in r²SCAN, LAK and HSE06, and η here in r²SCAN", "rows": ["In 3 (4 O, was 5 O) 1.98 -338 219 221 234 0.76", "O 122 (In4) 2.67 -1.97 2.24 2.07 2.25 0.88", "O 123 (InGa2) 2.75 6.33 6.38 5.96 6.56 0.31", "O 156 (InGa2) 2.81 5.95 6.11 5.63 6.32 0.17", "O 157 (In3Ga) 3.08 1.62 -1.54 -1.38 1.61 0.95", "Ga 58 (4 O) 3.22 21.1 18.3 18.4 19.4 0.31", "O 142 (InGa2) 3.25 6.74 6.68 6.31 6.88 0.28", "O 136 (In4) 3.28 -1.41 1.64 1.43 1.79 0.39", "O 172 (In2Ga) 3.29 3.27 3.70 3.42 3.91 0.46", "In 23 (4 O) 3.57 321 286 282 304 0.95", "In 30 (6 O) 3.63 -382 -404 -403 -424 0.36", "O 160 (InGa2) 3.66 5.12 4.76 4.29 5.05 0.33", "O 72 (Ga2) 3.69 -5.54 -5.51 -5.04 -5.82 0.69", "Ga 55 (4 O) 3.72 17.9 18.5 18.5 19.3 0.28", "O 82 (In2) 3.81 5.78 5.80 5.29 6.13 0.66", "O 89 (InGa2) 3.99 6.47 6.14 5.85 6.33 0.42"]}, "run_times": ["r²SCAN ground state, with core levels and field gradients, in VASP, 2 runs (179 to 180 atoms): 642 to 800 s each on 16 vCPUs (AMD EPYC, Intel Xeon).", "LAK ground state, with core levels and field gradients, in VASP (179 atoms): 1,113 s on 16 vCPUs (AMD EPYC).", "HSE06 ground state, with core levels and field gradients, in VASP (179 atoms): 2,236 s on 16 vCPUs (Intel Xeon)."]}